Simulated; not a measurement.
{"formula": "Ba2NpS4", "space_group": "Pbam", "property": "magnetic ordering temperature, exchange couplings and magnons", "method": {"name": "r²SCAN+rVV10 fit to collinear orders' energies, with a classical Monte Carlo", "program": "The DFT code and UppASD 6.0.2", "known_error": "Our tests had too few crystals with such spins to give its error."}, "notes": ["These values belong to the calculated collinear order, which may well not be the real one, and another order would have others.", "The couplings are from the energies of collinear orders, with the relaxed crystal held. 13 runs were made, in cells of up to 28 atoms. The k-meshes have 12 to 30 points.", "The Curie–Weiss temperature is much rougher than an ordering temperature, and can have the wrong sign where couplings compete.", "With the same couplings, quantum spins S would have mean-field and Curie–Weiss temperatures (S + 1)/S times as large as these classical ones.", "The remaining notes are on the crystal's structure and ground state.", "A partly filled 5f shell has several states in r²SCAN, and a calculation can end in one that is up to 0.1 eV per atom above the lowest, with another gap and another ranking of the magnetic orders.", "The ground state's moments on neptunium are the spins alone, without the orbital moments that spin–orbit coupling brings. The real moments on neptunium, and their order, may be quite different, or they may vanish.", "r²SCAN puts the filled 5f levels of neptunium too high and the empty ones too low, so the real gap may be much wider than r²SCAN's.", "r²SCAN+rVV10 can choose the wrong magnetic order, or give one to a crystal that really has none."], "caution": "Some of these results are doubtful; see the notes after them.", "values": {"curie_temperature_K": null}, "structure": {"cell": {"a": 7.741, "b": 12.333, "c": 4.29}, "sites": [["Ba", "4g", 0.0775, 0.3202, 0], ["Np", "2b", 0, 0, 0.5], ["S", "4g", 0.2158, 0.0496, 0], ["S", "4h", 0.136, 0.8038, 0.5]], "relaxed_in": "r²SCAN+rVV10", "starting_structure": "a calculated one from the Alexandria database"}, "ground_state": {"method": "r²SCAN+rVV10", "program": "dft", "energy_above_hull_meV_per_atom": 26, "magnetic_order": "ferromagnetic", "kind_of_order_is_decided_in_this_method": false}, "notes_on_the_results": {"notes": ["Because of the f moments of Np, none of the figures below is given as a value.", "They are fitted to E = −Σ J e·e over pairs of unit vectors, so a positive J favours parallel spins. There are 4 couplings, out to 8.5 Å, which take in those of longer bonds. The model lacks a coupling between spins two steps apart along a row of neighbours, at 8.6 Å, which no order in a merely doubled cell can show. The fit misses the energies by 0.01 meV per spin, where those energies span 13 meV per spin. The spins are Np 3.0 μB, by the orders' net moments. Spin–orbit coupling is left out, and the functional describes the f moments of Np badly, so what follows may be far from the truth.", "The chief couplings in meV, each with the first atom's number of such neighbours: Np–Np +6.32 (2 at 4.29 Å), +0.16 (4 at 7.28 Å), −0.01 (2 at 7.74 Å), −0.04 (8 at 8.45 Å).", "All of one atom's couplings add up to: Np +13.0 meV.", "In the model this order is stable against every small turn, so no spiral, canting or other order lies lower. But the coupling that the model lacks, two steps along a row, can turn such an order into a spiral, and usually lowers the ordering temperature. So a spiral isn't ruled out for the crystal.", "In a classical Monte Carlo (UppASD) it orders at 10 K, against 50 K in mean field. In one direction the order has next to no stiffness, so the Monte Carlo's figure depends much on the shape of the sample that was simulated, and isn't given as a value. The Curie–Weiss temperature is +50 K for these classical spins.", "Magnons, by UppASD's linear spin-wave theory without anisotropy: their band is 18 meV wide, and the stiffness D of ħω = Dq² is 7.3 meV Å², the geometric mean of three principal values that run from 1.2 to 76. That is an exchange stiffness A of 0.04 pJ/m.", "The remaining notes are on the crystal's structure and ground state.", "The magnetic order is undecided, since the lowest states are too close to rank with confidence.", "The gap depends on the order: in r²SCAN+rVV10 and on the same k-points, another state, with opposed spins and no net moment, has a gap that is 0.10 eV wider."]}, "run_times": {"this_property": ["r²SCAN+rVV10 single point, 12 runs (spin-polarised): from 46 s to 2.2 min (both of those: 28 atoms, 18 k-points) on 16 vCPUs, summing to 17 min.", "r²SCAN+rVV10 single point (14 atoms, 30 k-points, spin-polarised): 1.8 min on 4 vCPUs (Intel Xeon).", "UppASD, classical Heisenberg Monte Carlo temperature scan with the model's ground state and spin waves (2 spins and 16 couplings per cell, supercells of some thousands of spins): 14 s on 16 vCPUs (Intel Xeon).", "Together these used 4.8 vCPU-hours."]}}